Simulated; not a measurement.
{"formula": "Ba3SrTi4O12", "space_group": "I4mm", "property": "Raman spectrum", "method": {"name": "harmonic modes at Γ, from force constants, Born charges and Raman tensors by perturbation theory in r²SCAN, with Placzek's formula for a powder's areas at 532 nm and 300 K, off resonance", "program": "The DFT code, with our own scripts for the modes, their symmetries and their areas", "known_error": "In our tests on 40 insulators, half of 110 measured Raman lines were met within 1.4%, and nine in ten within 7%; none of those crystals had an imaginary mode at Γ."}, "notes": ["Strongest means of largest area. Widths aren't calculated, and a narrow line may stand taller.", "A mode whose frequency is imaginary or zero has no Raman strength.", "Only a few kinds of bond are examined in naming a mode's motion, so it may also stretch others.", "Polar modes are given at their transverse frequencies, with only the Raman area that is scattered within about 15 cm⁻¹ of those. Their longitudinal and oblique waves scatter at other frequencies, and are left out of the lines, the total and the shares.", "A negative frequency is an imaginary one.", "The remaining notes are on the crystal's structure and ground state.", "The gap in r²SCAN is typically 20 to 30% too narrow, by our tests."], "caution": "Some of these results are doubtful; see the notes after them.", "structure": {"cell": {"a": 7.912, "c": 8.123}, "sites": [["Ba", "2a", 0, 0, 0], ["Ba", "4b", 0, 0.5, 0.0006], ["Sr", "2a", 0, 0, 0.5089], ["Ti", "8c", 0.2492, 0.2492, 0.2591], ["O", "8c", 0.2466, 0.2466, 0.4848], ["O", "8d", 0.2476, 0, 0.7399], ["O", "8d", 0.2492, 0, 0.2408]], "relaxed_in": "r²SCAN", "starting_structure": "an ordered model of a disordered alloy, made by putting other elements into a structure from the Materials Project or the Crystallography Open Database and relaxing it with the learned potential PET-OMat"}, "values": {"lines_allowed_by_symmetry": 38, "strongest_line_cm-1": null, "strongest_line_percent_of_area": null, "strongest_line_efficiency_1e-9_per_cm_per_sr": null, "total_efficiency_1e-9_per_cm_per_sr": null, "lines": [{"frequency_cm-1": -106, "symmetry": "E", "area_percent_of_strongest": null, "kinetic_energy_and_motion": "O 55%, Ti 44%; stretches Ti–O"}, {"frequency_cm-1": -34, "symmetry": "B2", "area_percent_of_strongest": null, "kinetic_energy_and_motion": "Ti 95%; stretches Ti–O"}, {"frequency_cm-1": 94, "symmetry": "A1", "area_percent_of_strongest": null, "kinetic_energy_and_motion": "Sr 82%"}, {"frequency_cm-1": 106, "symmetry": "E", "area_percent_of_strongest": null, "kinetic_energy_and_motion": "Sr 61%, Ba 33%"}, {"frequency_cm-1": 106, "symmetry": "B1", "area_percent_of_strongest": null, "kinetic_energy_and_motion": "Ba 91%"}, {"frequency_cm-1": 107, "symmetry": "A1", "area_percent_of_strongest": null, "kinetic_energy_and_motion": "Ba 96%"}, {"frequency_cm-1": 109, "symmetry": "E", "area_percent_of_strongest": null, "kinetic_energy_and_motion": "Ba 88%"}, {"frequency_cm-1": 113, "symmetry": "E", "area_percent_of_strongest": null, "kinetic_energy_and_motion": "Ba 76%, Sr 17%"}, {"frequency_cm-1": 164, "symmetry": "A1", "area_percent_of_strongest": null, "kinetic_energy_and_motion": "O 42%, Ba 34%, Ti 19%"}, {"frequency_cm-1": 169, "symmetry": "A1", "area_percent_of_strongest": null, "kinetic_energy_and_motion": "O 91%"}, {"frequency_cm-1": 170, "symmetry": "B1", "area_percent_of_strongest": null, "kinetic_energy_and_motion": "O 99%"}, {"frequency_cm-1": 170, "symmetry": "E", "area_percent_of_strongest": null, "kinetic_energy_and_motion": "Ba 36%, Ti 32%, O 26%"}, {"frequency_cm-1": 210, "symmetry": "B1", "area_percent_of_strongest": null, "kinetic_energy_and_motion": "O 99%"}, {"frequency_cm-1": 241, "symmetry": "E", "area_percent_of_strongest": null, "kinetic_energy_and_motion": "O 54%, Ti 33%"}, {"frequency_cm-1": 248, "symmetry": "B2", "area_percent_of_strongest": null, "kinetic_energy_and_motion": "Ti 94%"}, {"frequency_cm-1": 272, "symmetry": "E", "area_percent_of_strongest": null, "kinetic_energy_and_motion": "O 78%, Ti 18%"}, {"frequency_cm-1": 274, "symmetry": "B1", "area_percent_of_strongest": null, "kinetic_energy_and_motion": "O 84%"}, {"frequency_cm-1": 293, "symmetry": "A1", "area_percent_of_strongest": null, "kinetic_energy_and_motion": "O 69%, Ti 29%"}, {"frequency_cm-1": 296, "symmetry": "B1", "area_percent_of_strongest": null, "kinetic_energy_and_motion": "O 90%"}, {"frequency_cm-1": 300, "symmetry": "E", "area_percent_of_strongest": null, "kinetic_energy_and_motion": "O 95%"}, {"frequency_cm-1": 326, "symmetry": "B2", "area_percent_of_strongest": null, "kinetic_energy_and_motion": "O 100%"}, {"frequency_cm-1": 332, "symmetry": "A1", "area_percent_of_strongest": null, "kinetic_energy_and_motion": "Ti 56%, O 43%"}, {"frequency_cm-1": 340, "symmetry": "E", "area_percent_of_strongest": null, "kinetic_energy_and_motion": "O 96%"}, {"frequency_cm-1": 357, "symmetry": "E", "area_percent_of_strongest": null, "kinetic_energy_and_motion": "O 98%"}, {"frequency_cm-1": 367, "symmetry": "E", "area_percent_of_strongest": null, "kinetic_energy_and_motion": "O 84%"}, {"frequency_cm-1": 389, "symmetry": "B2", "area_percent_of_strongest": null, "kinetic_energy_and_motion": "O 95%; stretches Ti–O"}, {"frequency_cm-1": 452, "symmetry": "B1", "area_percent_of_strongest": null, "kinetic_energy_and_motion": "Ti 65%, O 32%"}, {"frequency_cm-1": 453, "symmetry": "E", "area_percent_of_strongest": null, "kinetic_energy_and_motion": "Ti 69%, O 28%"}, {"frequency_cm-1": 457, "symmetry": "A1", "area_percent_of_strongest": null, "kinetic_energy_and_motion": "O 69%, Ti 30%"}, {"frequency_cm-1": 469, "symmetry": "A1", "area_percent_of_strongest": null, "kinetic_energy_and_motion": "O 65%, Ti 33%"}, {"frequency_cm-1": 475, "symmetry": "B1", "area_percent_of_strongest": null, "kinetic_energy_and_motion": "O 93%"}, {"frequency_cm-1": 479, "symmetry": "A1", "area_percent_of_strongest": null, "kinetic_energy_and_motion": "O 98%"}, {"frequency_cm-1": 484, "symmetry": "E", "area_percent_of_strongest": null, "kinetic_energy_and_motion": "O 97%; stretches Ti–O"}, {"frequency_cm-1": 497, "symmetry": "B2", "area_percent_of_strongest": null, "kinetic_energy_and_motion": "O 94%; stretches Ti–O"}, {"frequency_cm-1": 545, "symmetry": "A1", "area_percent_of_strongest": null, "kinetic_energy_and_motion": "O 98%; stretches Ti–O"}, {"frequency_cm-1": 559, "symmetry": "E", "area_percent_of_strongest": null, "kinetic_energy_and_motion": "O 69%, Ti 30%; stretches Ti–O"}, {"frequency_cm-1": 742, "symmetry": "B2", "area_percent_of_strongest": null, "kinetic_energy_and_motion": "O 100%; stretches Ti–O"}, {"frequency_cm-1": 768, "symmetry": "E", "area_percent_of_strongest": null, "kinetic_energy_and_motion": "O 92%; stretches Ti–O"}], "optical_modes_by_where_symmetry_allows_them": {"Raman": "7B1 + 6B2", "Raman and infrared": "10A1 + 15E", "neither Raman nor infrared": "4A2"}, "mean_electronic_permittivity": 5.47}, "ground_state": {"method": "r²SCAN", "program": "dft", "energy_above_hull_meV_per_atom": 6, "magnetic_order": "none"}, "notes_on_the_results": {"notes": ["By the unsettled areas, the line of largest area above 50 cm⁻¹, at 332 cm⁻¹ and of symmetry A1, has an efficiency of 751 × 10⁻⁹ per cm and steradian, and 31% of the area of all the transverse lines above 50 cm⁻¹. Together, they have 2408 × 10⁻⁹ per cm and steradian.", "The line at 545 cm⁻¹ is 78% as strong as the strongest, so the calculation's error could make them change places.", "No strongest line or area counts as a value, since the structure is unstable as calculated.", "In the vibration at 332 cm⁻¹, with the largest move of an atom taken as 0.1 Å, the first-order changes of length include −0.02 to +0.14 Å for Ti–O (1.83 to 1.99 Å long, and changing most at 1.83), −0.06 to +0.06 Å for Sr–O (2.71 to 2.94 Å long, and changing most at 2.71) and −0.07 to +0.07 Å for Ba–O (2.78 to 2.91 Å long, and changing most at 2.88).", "With a least direct gap of only 2.29 eV in r²SCAN, the Raman strengths are rough, and in our test a gap of 1.2 eV gave ZnO the wrong strongest line. They grow fast as a gap narrows, so any error in the gap shows in them, and a laser of 2.33 eV that is near the real gap, or above it, gives other strengths, by resonance.", "An imaginary frequency means that in r²SCAN the crystal would distort along that vibration. Moving the atoms along the vibration at 106i cm⁻¹ would lower the space group to Cm, or further, depending on how its components are combined.", "Its harmonic spectrum, by frozen waves, has a mode of 106i cm⁻¹ at Γ, so the crystal may distort at 0 K, and all of this is for the undistorted structure."]}, "run_times": {"this_property": ["r²SCAN DFPT Γ-point phonons, permittivity and Born charges with their ground state (20 atoms, 4×4×4 k-mesh, further k-points of its own for the field's response): 53 s on 16 vCPUs (AMD EPYC).", "r²SCAN DFPT Raman tensors and χ⁽²⁾ with their ground state (20 atoms, 4×4×4 k-mesh, further k-points of its own for the field's response): 2.0 min on 16 vCPUs (AMD EPYC).", "Together these used 46 vCPU-minutes."]}}